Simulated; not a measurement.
{"formula": "La2Au3Zn5", "space_group": "Ibam", "property": "orbital make-up of the electronic states", "method": {"name": "r²SCAN, with Löwdin's projections of the states", "program": "our DFT code", "known_error": "In our tests on 61 crystals, our DFT code and VASP agreed within 0.05 eV on a centre and 1 point on a share nine times in ten, but another choice of orbitals often changes a share by 10 to 60% of itself, and typically moves a centre by 0.1 eV, or by 0.3 for an early metal's d and 0.7 for a metal's p."}, "notes": ["Our DFT code projects the states on free atoms' orbitals, made orthogonal by Löwdin's method, and our own script averages over energy, so counts and shares are approximate.", "A shell's centre is the mean energy of the middle 80% of its filled states, over all its element's atoms, and its marks are the means around their 10% and 90% points. Its count includes its share of the bonds, so a formally empty shell has one too.", "In our tests against measurement (in arXiv:1505.05245 and arXiv:2007.11150), r²SCAN put the d states of Zn and Cd 1.6 to 3.2 eV too high.", "Energies are from the Fermi level, and states are counted down to −12 eV, or −17 for La 5d and Zn 3d. A shell may have gaps between its marks, so its centre is a mean and needn't be a level. Weight in a distant band can pull a mark far out, and the centre too.", "Densities of states are of both spins, and are converged to about 5%, except beside narrow peaks and in dips. Those at the Fermi level are averaged over about 0.1 eV, so beside a steep edge they take in its tail.", "The d shell of La is wide enough to take in part of the neighbours' states, so its weight in the filled states and at the Fermi level can be too high.", "The f shell of La is empty in the free atom, so its count is mixed in from other states, and its weight in the filled states and at the Fermi level depends much on the projection.", "These states are calculated without spin–orbit coupling, which would split Au 5d."], "caution": "Some of these results are doubtful; see the notes after them.", "structure": {"cell": {"a": 10.589, "b": 12.695, "c": 6.042}, "sites": [["La", "8j", 0.2299, 0.1266, 0], ["Au", "4a", 0, 0, 0.25], ["Au", "8j", 0.1566, 0.388, 0], ["Zn", "4b", 0.5, 0, 0.25], ["Zn", "8g", 0, 0.2814, 0.25], ["Zn", "8j", 0.1045, 0.8534, 0]], "relaxed_in": "r²SCAN", "starting_structure": "a calculated one from the Alexandria database"}, "values": {"filled_shells": {"La 5d": {"electrons_per_atom": 2.5, "centre_eV": -2.43, "lower_mark_eV": -6.4, "upper_mark_eV": -0.2}, "La 4f": {"electrons_per_atom": 0.2, "centre_eV": -1.87, "lower_mark_eV": -5.5, "upper_mark_eV": -0.2}, "Au 5d": {"electrons_per_atom": 9.7, "centre_eV": -4.98, "lower_mark_eV": -6.5, "upper_mark_eV": -4.1}, "Zn 3d": {"electrons_per_atom": 10.0, "centre_eV": -7.46, "lower_mark_eV": -7.9, "upper_mark_eV": -6.7}}, "states_at_the_fermi_level_per_eV_per_atom": 0.52, "mean_states_per_eV_per_atom_in_ranges_from_the_fermi_level": {"−1.5 to 0 eV": 0.44, "−0.3 to 0 eV": 0.61, "0 to 0.3 eV": 0.56, "0 to 1.5 eV": 0.51}, "shares_at_the_fermi_level_percent": {"La 5d": 42, "La 4f": 5, "Au 5d": 4, "Zn 3d": 1, "the rest": 49}, "states_at_the_fermi_level_per_eV_per_atom_of_its_element": {"La 5d": 1.09, "La 4f": 0.12, "Au 5d": 0.068, "Zn 3d": 0.007}}, "ground_state": {"method": "r²SCAN", "program": "our DFT code", "energy_above_hull_meV_per_atom": 13, "magnetic_order": "none"}, "notes_on_the_results": {"notes": ["Within 1.5 eV of the Fermi level the density of states, per eV and atom and averaged over about 0.1 eV, is highest (0.67) at +0.35 eV. Within 1.5 eV of the Fermi level it is lowest (0.26) at the lower end of that range.", "The rest of the states lies in shells that aren't named, such as most elements' outer s, or in no orbital, as between the atoms. At the Fermi level it is so large that the named shells are a poor description. Most metals' empty p shells aren't projected on, so their neighbours' counts and shares take in part of that weight."]}, "run_times": {"this_property": ["Our DFT code, r²SCAN single point with density of states (20 atoms, 7×7×7 k-mesh, 13×13×13 k-mesh for the density of states): 3.8 min on 16 vCPUs (Intel Xeon)."]}}